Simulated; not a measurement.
{"formula": "CuZn2AlSe4", "space_group": "I-42m", "property": "point defect", "of": {"defect": "Si on Al's site"}, "method": {"name": "HSE06 supercell at one k-point, with the atoms held where r²SCAN left them after a search in PBEsol, and corrected for its size", "program": "VASP 6.6.1, with our DFT code for the band gap and the permittivities, and pydefect 0.10.1 for the correction", "known_error": "Twenty donors' levels were 0.13 eV from measured ones on average, but the eight deeper than 0.1 eV were 0.3 off and the worst 1.2."}, "notes": ["Charges from +1 to −1 were calculated, in a supercell of 48 atoms whose images lie 10.5 Å apart. There, at one mean-value k-point, away from Γ, VASP relaxed nine defect structures with PBEsol, and then, with r²SCAN, the best at each charge that the defect held. A relaxation stops, often at its first step in the second functional, once it is predicted to gain under 4 meV more in the first or 8 meV in the second, and that gain is counted. One that runs out of steps may have up to 50 meV left. The size correction (after Kumagai and Oba) uses a static permittivity of 9.3.", "Only the nearest neighbours are listed, so longer bonds may be left out.", "The remaining notes are on the crystal's structure and ground state.", "r²SCAN puts Cu's and Ag's filled d levels too high, so such a compound's gap is typically 0.6 to 1.1 eV too narrow, and can close."], "caution": "Some of these results are doubtful; see the notes after them.", "values": {"host_band_gap_eV": 2.24, "stable_charges": [1, -1], "further_charges_may_be_stable": true, "transition_levels": [{"charges": "+1/-1", "above_valence_band_eV": 2.12, "below_conduction_band_eV": 0.11}]}, "structure": {"cell": {"a": 5.633, "c": 11.182}, "sites": [["Cu", "2a", 0, 0, 0], ["Zn", "4d", 0, 0.5, 0.25], ["Al", "2b", 0, 0, 0.5], ["Se", "8i", 0.2485, 0.2485, 0.3781]], "relaxed_in": "r²SCAN", "starting_structure": "a calculated one, made by putting other elements into a structure from the Materials Project or the Crystallography Open Database and relaxing it with the learned potential PET-OMat"}, "ground_state": {"method": "r²SCAN", "program": "our DFT code", "energy_above_hull_meV_per_atom": 0, "magnetic_order": "none"}, "notes_on_the_results": {"notes": ["VASP then ran HSE06 on three of the defect's structures and on the perfect cell, with the atoms held. Those are the states that were stable in r²SCAN or might become so, and the hybrid hasn't tested any other charge. The valence-band top is the perfect cell's highest level, moved by r²SCAN's step from its k-point to the true top, and the gap of 2.2 eV is HSE06's by our DFT code.", "As the Fermi level rises through the gap, the defect's charge goes from +1 to −1. (+1/−1) lies 2.12 eV above the valence-band top and 0.11 eV below the conduction-band bottom. It takes more than one electron at once, but there the charge 0 lies 0.06 eV higher, so near that a negative U isn't shown.", "Counting from the valence-band top, the study from r²SCAN's energies, in the same gap, has (+1/−1) at 2.03 eV.", "At a charge of +1, it has 4 Se at 2.32 Å, where Al had 4 Se at 2.40 Å. At a charge of −1, it has 3 Se at 2.42 to 2.48 Å, 1 Cu at 2.62 Å and 2 Zn at 2.94 Å, where Al had 4 Se at 2.40 Å (of which 1 Se is now 3.84 Å away), and lies 1.6 Å off the site.", "The level (+1/−1) lies so near the conduction-band bottom that the charge −1 may not be stable."]}, "run_times": {"this_property": ["Our DFT code, r²SCAN single point (8 atoms, 75 k-points): 11 s on 4 vCPUs (AMD EPYC).", "Our DFT code, HSE06 single point (8 atoms, 75 k-points): 30 s on 16 vCPUs (AMD EPYC).", "Our DFT code, r²SCAN single point with band energies (8 atoms, 5×5×5 k-mesh, bands at 4 k-points): 12 s on 4 vCPUs (AMD EPYC).", "Our DFT code, r²SCAN DFPT Γ-point phonons, permittivity and Born charges with their ground state (8 atoms, 147 k-points, further k-points of its own for the field's response): 46 s on 16 vCPUs (AMD EPYC).", "pydefect, finite-size charge corrections, 14 runs: 2 to 3 s each on 4 vCPUs (AMD EPYC), summing to 33 s.", "Its runs, timed or not, include those on the perfect crystal, and the semilocal search for the defect's structures."]}}